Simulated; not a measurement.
{"formula": "Tl2BaNbCl8", "space_group": "P2/m", "property": "effective masses", "method": {"name": "r²SCAN+rVV10 without spin–orbit coupling or phonons, as the bare bands' conductivity masses, averaged over each edge's carriers at 300 K", "program": "The DFT code and BoltzTraP2 26.3.1", "known_error": "We have no test on magnets or on bands as narrow as its holes', whose masses depend strongly on the functional, and whose real carriers often hop as small polarons."}, "notes": ["A carrier's mass is the harmonic mean over directions.", "The distance to the next band is the least at one k-point, among the states within 0.1 eV of the edge.", "Spin–orbit coupling on its heavy atoms can change the masses markedly.", "The moments are held in their order, which a real crystal may have lost at 300 K. Another order, even of nearly the same energy, can halve or double a heavy mass.", "Values are capped at 50 mₑ. A heavier mass is only rough, and the interpolation's noise can make it far too light.", "The remaining notes are on the crystal's structure and ground state.", "Without a U, the gap in r²SCAN+rVV10 of a compound with moments on an open d shell can be several times too narrow.", "r²SCAN+rVV10 can choose the wrong magnetic order, or give one to a crystal that really has none."], "caution": "Some of these results are doubtful; see the notes after them.", "values": {"electron_mass_mₑ": 2.4, "electron_masses_by_direction_mₑ": {"along [101]": 0.97, "at 17° from [10−1]": 9.9, "along b": 11}, "electron_density_of_states_mass_mₑ": 2.9, "effective_density_of_conduction_states_at_300_K_per_cm3": 1.3e+20, "distance_to_the_next_conduction_band_of_its_spin_eV": 0.11, "hole_mass_mₑ": 36, "hole_masses_by_direction_mₑ": {"along [10−1]": 13, "at 17° from [101]": "over 50", "along b": "over 50"}, "hole_density_of_states_mass_mₑ": 14, "effective_density_of_valence_states_at_300_K_per_cm3": 1.3e+21, "distance_to_the_next_valence_band_of_its_spin_eV": 1.21}, "structure": {"cell": {"a": 5.682, "b": 8.956, "c": 7.451, "beta": 106.22}, "sites": [["Tl", "2i", 0, 0.2552, 0], ["Ba", "1g", 0.5, 0, 0.5], ["Nb", "1h", 0.5, 0.5, 0.5], ["Cl", "2m", -0.0335, 0, 0.2537], ["Cl", "2n", 0.0891, 0.5, 0.3205], ["Cl", "4o", 0.4344, 0.3, 0.7109]], "relaxed_in": "r²SCAN+rVV10", "starting_structure": "a calculated one from the Alexandria database"}, "ground_state": {"method": "r²SCAN+rVV10", "program": "dft", "energy_above_hull_meV_per_atom": 101, "magnetic_order": "antiferromagnetic"}, "notes_on_the_results": {"notes": ["Holes: 13.2 mₑ along [10−1], 250 at 17° from [101] and 320 along b, with a harmonic mean of 36.3. Their density-of-states mass, with all bands and valleys, is 13.7 mₑ. At the edge's own wavevector, the next band of its spin lies 1.47 eV lower. Among the states within 0.1 eV of the edge, that vertical distance falls to about 1.21 eV.", "The gap of these bands, 0.68 eV, is well under HSE06's, 1.82, so their edges may be other states than the real ones, or have other shapes.", "The magnetic cell is twice as large as the crystal's primitive cell. That folds the bands, so the next band can be the same one, brought from another wavevector.", "The remaining notes are on the crystal's structure and ground state.", "The crystal's relaxation moved far from the starting structure."]}, "run_times": {"this_property": ["r²SCAN+rVV10 single point with band energies, 6 runs (24 atoms, 60 k-points, spin-polarised): from 28 s (bands at 1 k-point) to 4.4 min (bands at 320 k-points) on 16 vCPUs (Intel Xeon), summing to 12 min.", "BoltzTraP2, band interpolation and Boltzmann transport (24 atoms, 8 bands, 401 irreducible k-points): 3 s on 4 vCPUs (Intel Xeon).", "Together these used 3.3 vCPU-hours."]}}